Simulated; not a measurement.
{"formula": "Sr2CuF6", "space_group": "Cmce", "property": "band gap", "method": {"name": "HSE06, without phonons or spin–orbit coupling", "program": "dft", "known_error": "In our tests on 44 magnetic insulators of 3d metals, HSE06 missed the measured gap, mostly an edge of absorption, by 0.7 eV on average, and was usually too wide."}, "notes": ["The least direct gap is taken within one spin.", "Excitations within a partly filled d shell can absorb light far below this gap.", "Coordinates of k are in the reciprocal axes of the conventional cell.", "The remaining notes are on the crystal's structure and ground state.", "r²SCAN can choose the wrong magnetic order, or give one to a crystal that really has none."], "caution": "The crystal's structure or ground state is in some doubt; see the notes after the results.", "values": {"band_gap_eV": 5.54, "gap_type": "between opposite spins", "valence_top_at": "zone-boundary point k = (1, 0, 0)", "conduction_bottom_at": "zone-boundary point k = (0.5, 0.5, 0.5)", "least_direct_gap_eV": 5.94, "least_direct_gap_at": "Γ", "sizes_of_the_largest_moments_within_atomic_spheres_μB": {"Cu": 0.81}}, "structure": {"cell": {"a": 16.401, "b": 5.72, "c": 5.716}, "sites": [["Sr", "8d", 0.3384, 0, 0], ["Cu", "4a", 0, 0, 0], ["F", "8e", 0.25, 0.2564, 0.25], ["F", "16g", 0.0805, 0.1667, 0.1671]], "relaxed_in": "r²SCAN", "starting_structure": "a measured one from the Crystallography Open Database"}, "ground_state": {"method": "r²SCAN", "program": "dft", "energy_above_hull_meV_per_atom": 2, "band_gap_eV": 2.57, "magnetic_order": "ferromagnetic", "kind_of_order_is_decided_in_this_method": false}, "notes_on_the_results": {"notes": ["The valence top is in the majority spin, and the conduction bottom in the other.", "The remaining notes are on the crystal's structure and ground state.", "Learned potentials relaxed some other structures of this formula and put them higher, and DFT didn't calculate them, so one may still be lower.", "The magnetic order is undecided, since the lowest states are too close to rank with confidence."]}, "run_times": {"this_property": ["HSE06 single point with band energies (18 atoms, 36 k-points, bands at 2 k-points, spin-polarised): 1.7 min on 16 vCPUs (AMD EPYC)."]}}